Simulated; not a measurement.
{"formula": "VS2", "space_group": "R-3m", "property": "magnetic moments under pressure", "method": {"name": "r²SCAN+rVV10, from cells of slightly less and more volume with the shape and atoms relaxed, at 0 K", "program": "dft", "known_error": "In our tests of r²SCAN on three strongly magnetic metals, the net moment's fall with pressure was within 12% of the measured one in two of them, but three times too small in YFe₂, and in 29 crystals whose d ln m/d ln V was 1 or more, another meta-GGA found no magnetic order in half, and typically differed by a factor of two in the rest."}, "notes": ["Its molecules, chains or layers are only weakly bound to one another, so the modulus, and any slope per GPa, is rough.", "The remaining notes are on the crystal's structure and ground state.", "r²SCAN+rVV10 can give a metal moments that are too large, or that the real one lacks, and can choose the wrong order."], "caution": "The crystal's structure or ground state is in some doubt; see the notes after the results.", "values": {"log_moment_slope_with_log_volume": 1.04, "hydrostatic_bulk_modulus_GPa": 33.0}, "structure": {"cell": {"a": 3.247, "c": 17.826}, "sites": [["V", "3a", 0, 0, 0], ["S", "6c", 0, 0, 0.2533]], "relaxed_in": "r²SCAN+rVV10", "starting_structure": "a calculated one from the Alexandria database"}, "ground_state": {"method": "r²SCAN+rVV10", "program": "dft", "energy_above_hull_meV_per_atom": 34, "magnetic_order": "ferromagnetic", "kind_of_order_is_decided_in_this_method": false}, "notes_on_the_results": {"notes": ["With 2% less and more volume (steps of 0.02 in ln V), and the shape and atoms relaxed, in the same magnetic order, the pressure changes by +0.71 and −0.61 GPa, which is a bulk modulus of 33.0 GPa. Each 1% of volume changes a by 0.18% and c by 0.65%.", "The integral of the spin density's size, which is 0.52 μB per atom, changes by −2.53% when squeezed and by +1.64% when stretched, so d ln m/d ln V is 1.04. The net moment changes by −0.018 and +0.007 μB per formula unit.", "The remaining notes are on the crystal's structure and ground state.", "Another structure of this formula, one from the Materials Project in space group P6_3/mmc, lies 20 meV per atom below the crystal.", "The magnetic order is undecided, since the lowest states are too close to rank with confidence.", "The V ions lie on a symmetry axis and, by a rough count from the net moment, may have their d level partly filled, and no run started from a Jahn–Teller distortion that alternates from ion to ion. So r²SCAN+rVV10 could have missed a gap that needs such a distortion, or an order of the orbitals or charges.", "The ground state's bands, in r²SCAN+rVV10, touch or overlap only slightly, and that functional can close a real gap."]}, "run_times": {"this_property": ["r²SCAN+rVV10 relaxation in a fixed cell, 7 runs (3 atoms, 4,000 k-points, spin-polarised): from 13 s to 26 s (both of those: 1 step) on 16 vCPUs (Intel Xeon), summing to 2.0 min."]}}